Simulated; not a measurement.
{"formula": "Fe3P", "space_group": "I-4", "property": "the elastic constants, and the bulk, shear and Young's moduli", "method": {"name": "small strains, starting from the crystal as relaxed in rVV10", "program": "VASP 6.6.1", "run_in": "rVV10", "as_run": ["VASP strained the relaxed crystal, in rVV10."], "in_general": "The cell is strained slightly along each independent direction, its atoms are relaxed, and the elastic constants are read from the stresses, in the ground state's own method and magnetic order. The moduli are Hill's means for a dense polycrystal at 0 K. They say how a perfect crystal gives at first, and nothing of when it yields or breaks. Our DFT code, VASP or ABINIT gives the forces and stresses, and our own scripts fit the constants to them. Outside our DFT code they also relax the atoms, and they correct VASP's stress for its cutoff."}, "notes": ["VASP strained the relaxed crystal, in rVV10."], "values": {"bulk_modulus_in_GPa": null, "shear_modulus_in_GPa": null, "Young's_modulus_in_GPa": null}, "structure": {"cell": {"a": 9.079, "c": 4.386}, "sites": [["Fe", "8g", 0.0307, 0.1375, 0.2401], ["Fe", "8g", 0.0786, 0.6055, 0.0175], ["Fe", "8g", 0.1708, 0.7203, 0.4921], ["P", "8g", 0.0443, 0.2097, 0.7439]], "relaxed_in": "rVV10", "starting_structure": "a calculated one from the Materials Project"}, "notes_on_the_results": {"notes": ["Stiffness: no result. A strained cell's calculation didn't finish."]}, "run_times": {"this_calculation": ["The learned potential PET-OMat, finite-difference Hessian to precondition DFT's relaxation, 3 runs (16 atoms): 13 to 15 s each on 4 vCPUs (AMD EPYC), summing to 41 s.", "VASP, rVV10 relaxation in a fixed cell for the elastic constants, 2 runs (16 atoms, 10×10×10 k-mesh, spin-polarised, 4 steps): 2.2 to 3.3 h each on 32 vCPUs (AMD EPYC).", "VASP, rVV10 relaxation in a fixed cell for the elastic constants, unfinished (16 atoms, 10×10×10 k-mesh, spin-polarised): 5.0 h on 32 vCPUs (AMD EPYC).", "Together these used 335 vCPU-hours."]}}